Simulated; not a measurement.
{"formula": "CsTlGa2I8", "space_group": "P-3", "property": "electric field gradients and quadrupole couplings", "method": {"name": "r²SCAN+rVV10", "program": "dft", "known_error": "In our tests on 74 crystals, 83 quadrupole couplings of various elements lay typically 10% from the measured ones, and within 25% four times in five, though small ones can be far off."}, "notes": ["The gradients are for atoms at rest. Vzz is the tensor's principal value of largest size. A coupling is the size of eQVzz/h, for the isotope's tabulated quadrupole moment Q (Stone, IAEA, INDC(NDS)-0833, 2021). A site's number counts its element's sites in the structure's order.", "Spin–orbit coupling is left out, which can move the gradients at and beside Tl and I. In our tests it moved some heavy elements' by next to nothing, and Bi's in Bi₂Se₃ by over half.", "We haven't compared a gradient at Tl with measurement, so the known error doesn't cover it.", "The remaining notes are on the crystal's structure and ground state.", "Without spin–orbit coupling, the gap in r²SCAN+rVV10 of a halide of Tl or Pb is typically about 10% too narrow.", "With spin–orbit coupling a gap in r²SCAN+rVV10 is usually too narrow, so it needn't be nearer the real one than the gap without."], "values": {"sites": {"Cs": {"Vzz_1e21_V_per_m2": 0.78, "asymmetry": 0.0, "isotope": "133Cs", "quadrupole_coupling_size_MHz": 0.065, "highest_NQR_line_MHz": 0.014}, "Tl": {"Vzz_1e21_V_per_m2": -4.1, "asymmetry": 0.0}, "Ga": {"Vzz_1e21_V_per_m2": -0.65, "asymmetry": 0.0, "isotope": "69Ga", "quadrupole_coupling_size_MHz": 2.7, "highest_NQR_line_MHz": 1.35}, "I1": {"Vzz_1e21_V_per_m2": 58.0, "asymmetry": 0.0, "Vzz_axis": "along c (towards a neighbouring Ga)", "isotope": "127I", "quadrupole_coupling_size_MHz": 965, "highest_NQR_line_MHz": 290}, "I2": {"Vzz_1e21_V_per_m2": 55.1, "asymmetry": 0.08, "Vzz_axis": "towards a neighbouring Ga", "isotope": "127I", "quadrupole_coupling_size_MHz": 916, "highest_NQR_line_MHz": 275}}}, "structure": {"cell": {"a": 7.404, "c": 11.186}, "sites": [["Cs", "1a", 0, 0, 0], ["Tl", "1b", 0, 0, 0.5], ["Ga", "2d", "1/3", "2/3", 0.2308], ["I", "2d", "1/3", "2/3", 0.0029], ["I", "6g", -0.0075, 0.3523, 0.3035]], "relaxed_in": "r²SCAN+rVV10", "starting_structure": "a calculated one from the Alexandria database"}, "ground_state": {"method": "r²SCAN+rVV10", "program": "dft", "energy_above_hull_meV_per_atom": 24, "magnetic_order": "none"}, "notes_on_the_results": {"notes": ["By Löwdin's projections, I1's p orbital along the axis of Vzz holds 1.46 electrons, and the two across it 1.87 each on average; I2's p orbital along the axis of Vzz holds 1.46 electrons, and the two across it 1.86 each on average. These counts move charge from anions to cations, so they compare only between sites with like neighbours, and to about 0.03 electron. In our tests such counts followed large changes of a gradient, but not always those of about 10%."]}, "run_times": {"this_property": ["r²SCAN+rVV10 single point with electric field gradients (12 atoms, 81 k-points): 10 s on 16 vCPUs (Intel Xeon).", "r²SCAN+rVV10 single point (12 atoms, 81 k-points): 17 s on 16 vCPUs (Intel Xeon).", "Together these used 7.2 vCPU-minutes."]}}